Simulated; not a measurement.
{"formula": "Al6Ge5", "space_group": "R-3c", "property": "barrier to an atom's migration", "of": {"atom": "Al", "mechanism": "interstitial", "path": "the easiest"}, "method": {"name": "r²SCAN in a supercell, on paths from nudged elastic bands in the learned potential PET-OMat", "program": "The DFT code, with UPET 0.3.1 and ASE 3.30 for the paths", "known_error": "For insulators' own interstitials we have compared only four barriers with measurements, and plain r²SCAN was 0.2 to 0.4 eV too low for F in three fluorites, and 0.06 for Ag in AgBr."}, "notes": ["The barrier is the least energy, above the lowest form of one isolated interstitial, at which the hops that were found join into an endless path. The energy to make the interstitial, its binding to other defects, and zero-point motion are left out.", "The potential's own figures and the hops' lengths come from structures that the learned potential PET-OMat relaxed and DFT didn't. The potential was trained on PBE.", "The limiting hop is that of DFT's path, and needn't be the one that sets the potential's own barrier.", "Within one search, any second potential only recalculates the energies, with no atom moved, and its figures aren't given here.", "The search follows a limited number of forms and hops, and can miss a lower path.", "Fixed settings of the search for hops, unless a run says otherwise: BFGS relaxes the defect's forms to 0.015 eV/Å or for 150 steps, whichever comes first. Each hop is first relaxed halfway along, in up to 5 of the roomiest ways past the atoms in between. Only hops that may bear on a barrier, and a few more, get a band, by one of those ways. Another way gets one only if its middle lies below that band's top, so a lower way can be missed. A band starts with 5 to 9 images between its ends, and has springs of 1 eV/Å² and the improved tangent. FIRE moves it to 0.3 eV/Å or for 25 steps, and then, with its top image climbing and looser limits for the others, to 0.04 eV/Å or for 80 steps. A band that passes a resting place is split there. A top image that hasn't settled is then moved on its own, by BFGS. A hop is given up if its ends relax to other places, if over 0.12 eV/Å is left on its top image, or if an atom jumps over 2.2 Å between images. In a larger cell BFGS relaxes each form and saddle to 0.01 eV/Å or for 110 steps, with a saddle kept from moving along its band. Any band still running 120 minutes into the search is stopped, and so is any relaxation at 180 minutes.", "Fixed settings of DFT's correction of a hop: it takes up to 10 quasi-Newton steps, which start from the potential's force constants and move no atom over 0.2 Å. They end once the next is predicted to change the energy by under 0.02 eV, or 0.06 after the last that is allowed, and that change is added. A saddle whose first forces reach 0.15 eV/Å (rms) is also tested by a step off it, if any step is left."], "caution": "Some of these results are doubtful; see the notes after them.", "structure": {"cell": {"a": 11.456, "c": 11.665}, "sites": [["Al", "36f", 0.0763, 0.2388, 0.4091], ["Ge", "12c", 0, 0, 0.1435], ["Ge", "18e", 0.3498, 0, 0.25]], "relaxed_in": "r²SCAN", "starting_structure": "a calculated one from the Materials Project"}, "values": {"barrier_eV": 0.33, "path_crosses_the_crystal": "in all three directions", "hops_calculated_in_DFT": [{"between": "form B and form E", "atoms_move_by_Å": [1.68, 1.58], "saddle_above_the_lowest_form_eV": 0.23}, {"between": "form A and form E", "atoms_move_by_Å": [1.72, 0.79], "saddle_above_the_lowest_form_eV": 0.33}, {"between": "form A and form A", "atoms_move_by_Å": [2.0, 2.0, 1.95], "saddle_above_the_lowest_form_eV": 0.34}], "energy_above_the_lowest_form_eV": {"form A": 0.0, "form B": 0.05, "form C": 0.09, "form E": 0.22}, "neighbours_of_the_atom_that_moves_farthest": {"at_the_limiting_saddle": "3 Ge at 2.57 Å and 3 Al at 2.65 to 3.04 Å", "nearest_other_atom_there": "Al at 3.21 Å", "nearest_Ge_there_had_they_not_moved": "2.12 to 2.64 Å", "nearest_Ge_when_it_is_on_its_lattice_site": "4 at 2.50 to 2.63 Å"}, "by_the_learned_potential_alone": {"barrier_without_size_correction_eV": 0.28, "energies_along_the_limiting_hop_without_size_correction_eV": [0.0, 0.03, 0.1, 0.22, 0.29, 0.28, 0.24], "limiting_hop_bows_by_Å": 0.0}}, "ground_state": {"method": "r²SCAN", "program": "dft", "energy_above_hull_meV_per_atom": 47, "magnetic_order": "none"}, "notes_on_the_results": {"notes": ["The barrier in all three directions came out 0.08 eV below that of the easiest path, which can't be so. The two calculations differ in their size corrections or in the hops that they took to DFT, and both are that unsure.", "The supercell has 66 atoms and repeats every 11.5 Å, with the crystal's lattice held. The supercell is neutral, but its interstitial may pass charge to the crystal's bands, and a real one may be charged. PET-MAD was tried first, but didn't reach the saddle of a hop that might decide the barrier.", "As the potential relaxes it in this supercell, without DFT, the interstitial can rest in several forms. Form A is a pair of Al atoms 2.69 Å apart, in place of one on a site of Al. Form B, which is 0.05 eV higher, is at (0.47, 0.22, 0.05), with 4 Ge at 2.45 to 2.64 Å and 4 Al at 2.63 to 2.92 Å. Form C, which is 0.06 eV higher, is a pair of Al atoms 2.62 Å apart, in place of one on a site of Al. Form D, which is 0.20 eV higher, is at (0.49, 0.16, 0.08), with 4 Ge at 2.51 to 2.67 Å and 4 Al at 2.64 to 2.73 Å. Form E, which is 0.25 eV higher, is spread out, with 3 Al atoms off their sites in place of 2, whose sites span 3.22 Å.", "The path also needs 1 other kind of hop, with a lower saddle, which this calculation left to the potential. The path that was followed crosses the crystal along c. With other hops, which only the potential followed here and puts no higher than the limiting one, a path crosses the crystal in all three directions.", "The barrier isn't corrected for the strain between the defect and its periodic copies, which is often worth 0.1 eV. The potential's correction, from a cell of 198 atoms (16.4 Å), wasn't applied, since not every form and saddle could be followed into that cell.", "With the interstitial at rest the supercell has a filled level that is no lower than the bottom of the crystal's conduction band, so the interstitial itself is probably charged.", "The interstitial and the saddle were both started with a spin, and ended with none.", "On the potential's interstitial and saddle, r²SCAN found forces of 0.11 eV/Å (rms). Relaxing them in r²SCAN moved atoms by up to 0.19 Å. That took 1 step for the interstitial and 1 step for the saddle.", "Of 52 candidate hops, the potential has a finished band for 27. With no correction for the cell's size, it has the limiting hop's top at 0.29 eV. The lowest hops that this calculation left to the potential are one from form A to form B, of 0.98 Å, with its top at 0.06 eV; one from form B to form C, of 0.88 Å, at 0.07 eV; one from form B to form C, in which 2 atoms move, but not in step, by 2.16 and 0.88 Å, at 0.10 eV. Those with no finished band include one from form A to form C, in which 3 atoms move, by 2.64, 2.00 and 0.88 Å, whose roughly relaxed middle lies at 0.60 eV.", "Joining hops into one network in all three directions takes 0.25 eV, by a calculation that rests partly on structures which only the potential relaxed.", "The remaining notes are on the crystal's structure and ground state.", "At its size, the gap in r²SCAN is typically 20 to 40% too narrow, by our tests, and can be under half the real one."]}, "run_times": {"this_property": ["The learned potential PET-MAD, relaxations and nudged elastic bands for an interstitial's hops, then single points of the smaller cell in PET-OMat (67 atoms, at least 51 paths, minima and saddles relaxed again with 199 atoms): 46 min on 16 vCPUs (Intel Xeon).", "The learned potential PET-OMat, relaxations and nudged elastic bands for an interstitial's hops, then single points of the smaller cell in PET-MAD (67 atoms, at least 27 paths, minima and saddles relaxed again with 199 atoms): 24 min on 16 vCPUs (AMD EPYC).", "The learned potential PET-OMat, finite-difference Hessian to precondition DFT's steps, 7 runs (67 atoms): 33 to 68 s each on 4 vCPUs, summing to 6.4 min.", "r²SCAN single point, 14 runs (67 atoms, 9 k-points, spin-polarised): 48 s to 1.9 min each on 16 vCPUs (AMD EPYC), summing to 16 min.", "Together these used 23 vCPU-hours."]}}